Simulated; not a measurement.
{"formula": "V4CoPt5", "space_group": "Pmmm", "property": "magnetocrystalline anisotropy and orbital moments", "method": {"name": "r²SCAN with spin–orbit coupling, in the projected form, by second variation, summed by tetrahedra", "program": "dft", "known_error": "On 20 ferromagnetic metals in our tests, given their measured structures and orders, it had the measured easy direction for 16 and the anisotropy constant within a factor of two for 10, but another order can reverse its sign. r²SCAN has no unique form for spins that can tilt. On 60 random magnets with small cells, in the DFT code but with smearing, older PAW data and coarser k-meshes, the spin–orbit part in its multicollinear form, which we trust less, differed from the projected form's by a median of 21%, and had the other sign for 6. In the projected form, second variation came within 10% of self-consistent runs for 56 of the 58 of those that had both."}, "notes": ["With so heavy an element, second variation can be a third off a self-consistent result.", "The anisotropy is for 0 K, and includes the dipolar energy. We haven't tested the orbital moments against measurements.", "The remaining notes are on the crystal's structure and ground state.", "r²SCAN puts the magnetic metals Cr, Fe and Co too low in energy beside many of their compounds, so one that has been made can seem unstable, most of all where that element is among its competing phases.", "r²SCAN can give a metal moments that are too large, or that the real one lacks, and can choose the wrong order."], "caution": "The crystal's structure or ground state is in some doubt; see the notes after the results.", "structure": {"cell": {"a": 2.702, "b": 3.846, "c": 13.533}, "sites": [["V", "2q", 0, 0, 0.1966], ["V", "2q", 0, 0, 0.3982], ["Co", "1a", 0, 0, 0], ["Pt", "1h", 0.5, 0.5, 0.5], ["Pt", "2t", 0.5, 0.5, 0.0981], ["Pt", "2t", 0.5, 0.5, 0.2992]], "relaxed_in": "r²SCAN", "starting_structure": "a calculated one from the Alexandria database"}, "values": {"anisotropy_constant_MJ_per_m3": 1.75, "anisotropy_energy_meV_per_magnetic_atom": 0.31, "easy_axis": "b", "hard_axis": "c", "direction_is_clear_of_the_k_point_error": true, "orbital_moments_μB": {"spins along b": {"V1": 0.005, "V2": 0.001, "Co": 0.081}, "spins along a": {"V1": 0.003, "V2": -0.007, "Co": 0.08}}}, "ground_state": {"method": "r²SCAN", "program": "dft", "energy_above_hull_meV_per_atom": 58, "magnetic_order": "antiferromagnetic", "kind_of_order_is_decided_in_this_method": false}, "notes_on_the_results": {"notes": ["In the calculated order, spins are parallel out to 2.66 Å, and opposed in all of the Co–Co pairs at 2.70 Å and in all of the V1–V1 pairs at 2.70 Å. An element's sites are numbered as they come in the structure. The real crystal's pattern can be another.", "Spin–orbit coupling is added to the collinear state by second variation. In r²SCAN the spin moments within atomic spheres are V1 ±1.16, V2 ±1.20, Co ±1.94 μB. The magnetic atoms are taken to be those of V1, V2 and Co.", "The easiest direction is b. Spins along a cost 0.308 meV per magnetic atom more, and along c, the hardest, 0.477. The barrier between the first two is K = 1.75 MJ/m³, to within about 0.08 from the k-points and how they are summed.", "In meV per magnetic atom, the energy along a less that along b is made of +0.283 from spin–orbit coupling in second variation with smearing, +0.010 from removing the smearing and +0.014 from the dipolar fields between the atoms (without a sample's shape). Half the change in each element's spin–orbit energy is V +0.001, Co −0.020, Pt +0.297. That splits what two elements cause together equally between them, and would add up to the first part if second order were exact.", "Orbital moments are means over a site's atoms, projected on orthogonalised (Löwdin) atomic orbitals, in second variation, and positive where parallel to the atom's spin.", "The dipolar part is summed over the spin density of the run without spin–orbit coupling. It leaves out each atom's field on itself, taking an atom to be all the points that lie nearest to it.", "In its projected form, r²SCAN sees the spin density only along the direction that is being tested, so a tilt of the spins away from that direction has no exchange field.", "The finest k-mesh has 1,512 points. The directions' energies are summed on it by tetrahedra, which have no smearing but converge more slowly with the k-mesh. The density, the spin and orbital moments and the elements' shares have a Gaussian smearing of 0.1 eV. The PAW data and the cutoff, of 627 eV, are the defaults of the DFT code.", "The remaining notes are on the crystal's structure and ground state.", "The magnetic order is undecided, since the lowest states are too close to rank with confidence."]}, "run_times": {"this_property": ["r²SCAN single point (20 atoms, 189 k-points, spin-polarised): 67 s on 8 vCPUs (Intel Xeon).", "NumPy and SciPy, dipolar sum over the spin density: 12 s on 8 vCPUs (Intel Xeon).", "r²SCAN single point with force-theorem magnetic anisotropy, continued from the converged state (20 atoms, 189 k-points, 1,512-point k-mesh for the non-self-consistent bands, spin-polarised): 13 min on 8 vCPUs (Intel Xeon).", "Together these used 1.9 vCPU-hours."]}}